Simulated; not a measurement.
{"formula": "Ce2CuMnS5", "space_group": "Cmc2_1", "property": "magnetic ground state among collinear orders", "method": {"name": "r²SCAN", "program": "dft", "known_error": "On compounds of Ce, Yb and the actinides in our tests, it told rightly whether a magnet has a net moment or is an antiferromagnet in 29 of 41, and gave moments to 30 of 43 that have no magnetic order. Its competing phases and elements may have used any of our builds. Put on one zero, their energies agreed within 0.13 meV per atom in nine of ten, but about one magnetic run in fifty ended in another state."}, "notes": ["The moments are spins alone, and a site's is that within a sphere whose radius is about 0.4 of its atom's shortest bond.", "A label such as Ce1 counts that element's sites, in the structure's order.", "The polarisation is averaged over about 0.1 eV.", "Moments that are too large can reverse the polarisation's sign, as they do in iron.", "r²SCAN leaves the 4f electron of trivalent Ce at the Fermi level, which can make an insulator a metal. A partly filled 4f shell has several states in r²SCAN, and a calculation can end in one that is up to 0.1 eV per atom above the lowest.", "In our tests r²SCAN made most magnetic metals' net moments too large, a few by over half. A weak moment can be several times too large, and even a large one may not be real.", "Without a U, r²SCAN can turn an insulating sulfide or selenide with moments into a metal, as r²SCAN did GaV₄S₈ in our tests, though most such metals had no gap in HSE06 either.", "The moment on Ce is the spin alone, without the orbital moment, which opposes the spin and is usually larger."], "caution": "Some of these results are doubtful; see the notes after them.", "values": {"magnetic_order": "ferromagnetic", "kind_of_order_is_decided_in_this_method": true, "net_moment_μB_per_formula_unit": 6.01, "magnetisation_T": 0.39, "site_moments_μB": {"Ce1": 0.86, "Ce2": 0.8, "Cu": -0.12, "Mn": 4.15, "S1": -0.05, "S5": -0.04}, "spin_polarisation_at_fermi_level_percent": 97, "list_of_orders_from_another_structure_or_filling": [{"order": "parallel spins", "energy_meV_per_magnetic_atom": 0}, {"order": "spins opposed in none of the Mn–Mn pairs at 3.88 Å, all at 6.24 Å, none of the Ce1–Ce2 pairs at 4.15 Å and none at 4.36 Å", "energy_meV_per_magnetic_atom": 4.3}, {"order": "spins opposed in all of the Mn–Mn pairs at 3.88 Å, half at 6.24 Å, all of the Ce1–Ce2 pairs at 4.15 Å and none at 4.36 Å", "energy_meV_per_magnetic_atom": 5.0}]}, "structure": {"cell": {"a": 3.871, "b": 16.39, "c": 11.324}, "sites": [["Ce", "4a", 0, 0.1121, 0], ["Ce", "4a", 0, 0.1299, 0.3857], ["Cu", "4a", 0, 0.4399, 0.2385], ["Mn", "4a", 0, 0.197, 0.68], ["S", "4a", 0, 0.0488, 0.6356], ["S", "4a", 0, 0.2887, 0.0274], ["S", "4a", 0, 0.3096, 0.3359], ["S", "4a", 0, 0.3506, 0.6894], ["S", "4a", 0, 0.4966, 0.9143]], "relaxed_in": "r²SCAN", "starting_structure": "a calculated one from the Alexandria database"}, "ground_state": {"method": "r²SCAN", "program": "dft", "energy_above_hull_meV_per_atom": 36}, "notes_on_the_results": {"notes": ["By their coarse meshes of k-points, the list's energies can be several meV off.", "The runs in the list of orders had another structure, spin state or filling of the orbitals than the ground state, so their energies don't measure the coupling of its spins.", "This is the lowest state found from 24 collinear starts. The list's distances and energies, per Ce or Mn atom, are from rougher runs with fewer k-points, on the structure to which parallel spins first relaxed. With the two compared states relaxed and with the full k-points, the best other state (spins opposed in none of the Mn–Mn pairs at 3.88 Å, none at 6.24 Å, all of Ce1–Ce2 at 4.15 Å and all at 4.36 Å) lies 11.0 meV per Ce or Mn atom higher. The list leaves out further states, from +5.9 up.", "Parallel spins gain 25 meV per Ce or Mn atom by a distortion that changes the crystal's symmetry, to which an opposed order led. Much of that gain may come from another filling of the f orbitals, and not from the atoms' moves.", "Another order, which lay 4.3 meV per Ce or Mn atom above parallel spins in the rougher runs, has no final run on this state's structure. So their lead may be smaller.", "The minority spin has a gap of 0.55 eV, with the Fermi level within 0.05 eV of its lower edge."]}}